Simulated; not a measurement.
{"formula": "Zn3P2S8", "space_group": "P-4n2", "property": "point defect", "of": {"defect": "Pr on Zn's site", "site": ["Zn", "4h", 0, 0.5, 0.0154]}, "method": {"name": "r²SCAN supercell at one k-point, searched from several starting structures in PBEsol, corrected for its size, and set against HSE06's band edges, with the 4f electrons of Pr held in the core, as many as Pr³⁺ has", "program": "VASP 6.6.1, with our DFT code for the band edges and the permittivity, and pydefect 0.10.1 for the correction", "known_error": "This sort of defect wasn't checked systematically, but donors' levels deeper than 0.1 eV were 0.4 eV from measured ones on average, and anion vacancies' 0.6 eV; any level at which the 4f shell of Pr gains or loses an electron is missing, and so is any charge that needs one; formation energies were 0.5 eV off for Schottky and Frenkel pairs, nearly all in halides, and a like calculation of neutral oxygen vacancies was 0.8 eV off."}, "notes": ["This Pr has its usual valence at a charge of +1, so at −1 the last electrons may be trapped on the host's atoms beside it. Only the nearest neighbours are listed, so longer bonds may be left out.", "The remaining notes are on the crystal's structure and ground state.", "The gap in r²SCAN is typically 20 to 30% too narrow, by our tests."], "caution": "Some of these results are doubtful; see the notes after them.", "structure": {"cell": {"a": 7.833, "c": 9.096}, "sites": [["Zn", "2a", 0, 0, 0], ["Zn", "4h", 0, 0.5, 0.0154], ["P", "4f", 0.2423, 0.2577, 0.25], ["S", "8i", 0.0235, 0.7485, 0.8622], ["S", "8i", 0.0312, 0.237, 0.3749]], "relaxed_in": "r²SCAN", "starting_structure": "a measured one from the Crystallography Open Database"}, "values": {"stable_charges": null, "transition_levels": null, "formation_energy_with_fermi_level_at_valence_band_top_eV": null, "formation_energy_with_fermi_level_in_mid_gap_eV": null}, "ground_state": {"method": "r²SCAN", "program": "our DFT code", "energy_above_hull_meV_per_atom": 0, "magnetic_order": "none"}, "notes_on_the_results": {"notes": ["Charges from +1 to −3 were calculated, in a supercell of 52 atoms whose images lie 11.1 Å apart. There, at one mean-value k-point, away from Γ, VASP relaxed 21 defect structures with PBEsol, and then, with r²SCAN, the best at each charge that the defect held. A relaxation stops, often at its first step in the second functional, once it is predicted to gain under 4 meV more in the first or 8 meV in the second, and that gain is counted. One that runs out of steps may have up to 50 meV left. The size correction (after Kumagai and Oba) uses a static permittivity of 8.0 to 9.2 by axis. Of two sites it is on the one that is lowest at a charge of +1, by 0.62 eV in PBEsol. Its other charges were started only there, and on another site its levels may differ.", "The band edges are HSE06's, by our DFT code, 3.5 eV apart. Aligned by the mean electrostatic potential, HSE06's valence-band top lies 0.44 eV below r²SCAN's, and its conduction-band bottom 0.30 eV above r²SCAN's, whose gap is 2.72 eV with the supercell's settings. Unless it is said below, a deep level stays put while those edges move, so its depth changes by that edge's shift.", "The defect's levels aren't settled, since at a charge of −3 the whole cell rearranged. Started from the same rearrangement, the perfect supercell gains nothing that matters in PBEsol, so the rearrangement is the defect's own, and reaches too far for this cell.", "The study goes on without counting those runs of the defect, so none of the numbers below is settled. As the Fermi level rises through the gap, the defect's charge goes from +1 to −1. (+1/−1) lies 2.35 eV above the valence-band top and 1.11 eV below the conduction-band bottom. It takes more than one electron at once (negative U), and there the charge 0 lies 0.12 eV higher. A missing state could only deepen the donor level.", "At a charge of +1, it has 6 S at 2.67 to 3.13 Å, where Zn had 4 S at 2.30 to 2.40 Å, and lies 0.8 Å off the site, and one S atom has moved 0.9 Å away from the defect's site. At a charge of −1, it has 6 S at 2.65 to 2.98 Å, where Zn had 4 S at 2.30 to 2.40 Å, and lies 0.8 Å off the site, and 2 S atoms have moved 0.8 to 1.0 Å off their sites.", "Formation energy, not settled: 2.59 eV with the Fermi level in mid-gap (0.86 eV at the valence-band top and 2.11 eV at the conduction-band bottom), under the conditions of growth that favour the defect most, with chemical potentials, counted from the elements at 0 K, of −6.52 eV for Pr and −1.82 eV for Zn, in equilibrium with solid ZnS from the Materials Project, solid Zn₄(P₂S₆)₃ from the Materials Project and solid PrPS₄ from the Materials Project.", "At a charge of −1 the defect can capture a hole from the valence-band top, which frees 2.23 eV. Its luminescence isn't settled, since its levels aren't, so these numbers are only for information. The atoms then move, by 4.7 amu^½ Å in mass-weighted distance, and give 0.82 eV to phonons, so the emission peaks at 1.41 eV. Of that relaxation, 0.11 eV is the correction for the cell's size, mostly for the ions' polarisation beyond it. The motion and its forces are only those within the cell. By the forces that set off that motion, the phonons' mean energy is 28 meV, and so the Huang–Rhys factor is 29. That makes the band 0.36 eV wide at half its height in the cold, and 0.51 eV at 300 K. The two states' parabolas cross 0.61 eV up, which is the classical barrier to capture without light. Any error in HSE06's gap passes into these energies. This capture is at the level (0/−1), 2.23 eV above the valence-band top and 1.23 eV below the conduction-band bottom. That isn't among the levels above, since the state at a charge of 0 misses being stable by 0.12 eV where it comes nearest. In that state, with one unpaired electron and 84% of the atoms' spin on two S and one P, it has 6 S at 2.65 to 2.97 Å, where Zn had 4 S at 2.30 to 2.40 Å, and lies 0.8 Å off the site, and 2 S atoms have moved 0.7 to 0.8 Å off their sites.", "At a charge of −3 at least one starting structure didn't settle, or rearranged the whole cell, and is left out. The 4f electrons of Pr are held in the core, so any band edge, level or trapping that they would bring is left out.", "These further numbers aren't settled. Another state at a charge of −3 isn't counted, since the whole cell rearranged. If it is counted, then by r²SCAN's own states, at +1, 0, −1, −2 and −3, (−1/−3) lies 0.60 eV below the conduction-band bottom."]}, "run_times": {"this_property": ["Our DFT code, r²SCAN single point (26 atoms, 3×3×3 k-mesh): 17 s on 4 vCPUs (AMD EPYC).", "Our DFT code, HSE06 single point with band energies (26 atoms, 3×3×3 k-mesh, bands at 1 k-point): 2.6 min on 16 vCPUs (AMD EPYC).", "Our DFT code, r²SCAN single point with band energies (26 atoms, 32 k-points, bands at 4 k-points): 17 s on 4 vCPUs (AMD EPYC).", "Our DFT code, r²SCAN DFPT Γ-point phonons, permittivity and Born charges with their ground state (26 atoms, 36 k-points, further k-points of its own for the field's response): 1.7 min on 16 vCPUs (AMD EPYC).", "pydefect, finite-size charge corrections, 23 runs: 2 to 3 s each on 4 vCPUs, summing to 54 s.", "Its runs, timed or not, include those on the perfect crystal, and any on an element, but not those behind its hull of competing phases."]}}